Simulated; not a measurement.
{"formula": "Cu2(PO4)F", "space_group": "C2/c", "property": "surface energy and band edges", "of": {"face": "(0 0 1)", "termination": "half a plane of Cu, with OF at 0.87 Å, 2 O at 1.20 Å, Cu at 1.35 Å, O at 1.68 Å, P at 1.77 Å, P at 2.67 Å, O at 2.75 Å, Cu at 3.09 Å, 2 O at 3.24 Å, OF at 3.56 Å and 2 Cu at 4.41 Å beneath it as cut"}, "method": {"name": "r²SCAN on a slab, with HSE06 for the band edges that are marked so", "program": "dft", "known_error": "Magnets with a gap are untested, and on ten faces of other crystals ionisation energies were on average 0.8 eV too low in r²SCAN and 0.4 eV off in HSE06, and up to 1.7 and 1.1 too low."}, "notes": ["The slab was started in the crystal's magnetic order, and no other was tried at the face.", "The band edges are the crystal's own, and leave out the face's states in the gap.", "The moments are sizes, for each element's outermost atoms, however deep those lie. Each is within a sphere whose radius is about 0.4 of its atom's shortest bond, so a change in that bond at the face changes the value by that alone.", "The cut leaves half of one plane on each side, and a face that ends in a whole plane can have very different values.", "The cut breaks 15.3 Cu–O (1.97 to 2.37 Å) and 5.1 Cu–F (1.96 Å) bonds per nm², for the two new faces together.", "The slab's atoms weren't shaken in DFT, so any distortion that orders the orbitals at the face may have been missed. In our tests with a U on six faces whose ions have a choice of orbitals, shaking lowered two surface energies, by 12 and 23%.", "The slab is bare and stoichiometric. A learned potential (PET-OMat) chose its cut and starting positions, from which r²SCAN relaxed it, with its middle held. A reconstruction may have been missed.", "The remaining notes are on the crystal's structure and ground state.", "r²SCAN can choose the wrong magnetic order, or give one to a crystal that really has none."], "caution": "The crystal's structure or ground state is in some doubt; see the notes after the results.", "structure": {"cell": {"a": 12.71, "b": 6.179, "c": 10.051, "beta": 119.2}, "sites": [["Cu", "8f", 0.0618, 0.2422, 0.0026], ["Cu", "8f", 0.1524, 0.3832, 0.3489], ["P", "8f", 0.1717, 0.1082, 0.8013], ["O", "8f", 0.0769, 0.0738, 0.6349], ["O", "8f", 0.137, 0.3046, 0.8679], ["O", "8f", 0.1824, 0.0853, 0.402], ["O", "8f", 0.2041, 0.3466, 0.1889], ["F", "8f", 0.0256, 0.3794, 0.4042]], "relaxed_in": "r²SCAN", "starting_structure": "a measured one from the Crystallography Open Database", "slab": {"atoms": 192, "thickness_A": 26.3, "surface_cell": {"a": 7.06, "b": 11.24, "gamma": 98.5}}}, "values": {"surface_energy_J_per_m2": 0.59, "ionisation_energy_eV": 6.85, "electron_affinity_eV": 5.7, "ionisation_energy_hse06_eV": 8.26, "electron_affinity_hse06_eV": 4.31, "gap_at_face_eV": 0.73, "empty_surface_states_below_conduction_bottom_eV": 0.43, "tensile_surface_stress_averaged_over_directions_N_per_m": -0.2, "outer_atoms_move_out_from_slab_middle_A": {"Cu": -0.63}, "moment_within_spheres_of_topmost_atoms_μB": {"Cu": 0.64}, "their_moment_within_spheres_in_the_crystal_μB": {"Cu": 0.72}}, "ground_state": {"method": "r²SCAN", "program": "dft", "energy_above_hull_meV_per_atom": 0, "magnetic_order": "antiferromagnetic"}, "notes_on_the_results": {"notes": ["Relaxing forms new Cu–F bonds of 1.82 Å in place of severed ones.", "Another cut of this face gives 0.63 J/m².", "The remaining notes are on the crystal's structure and ground state.", "Without a U, the gap in r²SCAN of a compound with moments on an open d shell can be several times too narrow."]}, "run_times": {"this_property": ["The learned potential PET-OMat, first guess at the structure, which DFT may not use (64 atoms): 16 s on 4 vCPUs (AMD EPYC).", "The learned potential PET-OMat, screening and relaxations of candidate slabs, 6 runs: from 7 s (at most 96 atoms) to 20 min (at most 200 atoms, 9 faces) on 16 vCPUs, summing to 33 min.", "r²SCAN relaxation in a fixed cell, 8 runs (spin-polarised, cell with vacuum): from 2.3 min (128 atoms, 6 k-points, 7 steps) to 10 min (192 atoms, 6 k-points, 7 steps) on 16 vCPUs (AMD EPYC), summing to 42 min.", "r²SCAN relaxation in a fixed cell, 2 runs (320 atoms, 4 k-points, spin-polarised, cell with vacuum): 6.2 min (6 steps) and 8.1 min (7 steps) on 32 vCPUs (AMD EPYC).", "r²SCAN single point, 19 runs (spin-polarised): from 40 s (64 atoms, 24 k-points) to 13 min (320 atoms, 9 k-points, cell with vacuum) on 16 vCPUs (AMD EPYC), summing to 93 min.", "r²SCAN single point (192 atoms, 30 k-points, spin-polarised, cell with vacuum): 19 min on 32 vCPUs (Intel Xeon).", "r²SCAN single point with band energies, 6 runs (spin-polarised): from 27 s (64 atoms, 12 k-points, bands at 1 k-point) to 31 min (320 atoms, 9 k-points, bands at 14 k-points, cell with vacuum) on 16 vCPUs (AMD EPYC), summing to 93 min.", "HSE06 single point with band energies (64 atoms, 8 k-points, bands at 4 k-points, spin-polarised): 2.3 min on 32 vCPUs (AMD EPYC).", "HSE06 single point, 3 runs (128 atoms, spin-polarised, cell with vacuum): from 18 min (4 k-points) to 24 min (6 k-points) on 16 vCPUs (AMD EPYC), summing to 66 min.", "Together these used 106 vCPU-hours.", "These runs were for 5 cuts of its faces together."]}}